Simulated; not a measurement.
{"formula": "Dy3Co11B4", "space_group": "P6/mmm", "property": "magnetic ground state among collinear orders", "method": {"name": "r²SCAN", "program": "our DFT code", "known_error": "On metals of V to Ni other than oxides and halides in our tests, it told rightly whether a magnet has a net moment or is an antiferromagnet in 82 of 96, made strong magnets' net moments 14% too large on average, and gave moments to 13 of 22 that have no magnetic order. Its competing phases and elements may have used any of our builds. Put on one zero, their energies agreed within 0.13 meV per atom in nine of ten, but about one magnetic run in fifty ended in another state."}, "notes": ["The moments are spins alone, and a site's is that within a sphere whose radius is about 0.4 of its atom's shortest bond.", "A label such as Dy1 counts that element's sites, in the structure's order.", "Moments that are too large can reverse the polarisation's sign, as they do in iron.", "Dy is calculated as trivalent, with its 4f electrons held in the core, so their moment and levels are left out. Its PAW file is pslibrary's, regenerated with an added f projector that was set by agreement with VASP.", "r²SCAN puts the magnetic metals Cr, Fe and Co too low in energy beside many of their compounds, so one that has been made can seem unstable, most of all where that element is among its competing phases.", "In our tests r²SCAN made most magnetic metals' net moments too large, a few by over half. A weak moment can be several times too large, and even a large one may not be real."], "caution": "Some of these results are doubtful; see the notes after them.", "values": {"magnetic_order_without_4f_moments": "ferromagnetic", "kind_of_order_is_decided_in_this_method": false, "net_moment_without_4f_moments_μB_per_formula_unit": 10.37, "magnetisation_without_4f_moments_T": 0.57, "site_moments_without_4f_moments_μB": {"Dy1": -0.21, "Dy2": -0.11, "Co1": 1.92, "Co2": 0.11, "Co3": [1.39, 1.32], "B": -0.03}, "spin_polarisation_at_fermi_level_percent_without_4f_moments": -36, "list_of_orders": [{"order": "parallel spins", "energy_meV_per_magnetic_atom": 0}, {"order": "spins opposed in none of the Co1–Co3 pairs at 2.42 Å, none of the Co1–Co1 pairs at 2.88 Å and all of the Co3–Co3 pairs at 5.79 Å", "energy_meV_per_magnetic_atom": 4.1}, {"order": "spins opposed in 1/6 of the Co1–Co3 pairs at 2.42 Å, none of the Co1–Co1 pairs at 2.88 Å and none of the Co3–Co3 pairs at 5.79 Å", "energy_meV_per_magnetic_atom": 66}]}, "structure": {"cell": {"a": 5.021, "c": 9.678}, "sites": [["Dy", "1a", 0, 0, 0], ["Dy", "2e", 0, 0, 0.3448], ["Co", "2c", "1/3", "2/3", 0], ["Co", "3g", 0.5, 0, 0.5], ["Co", "6i", 0.5, 0, 0.1998], ["B", "4h", "1/3", "2/3", 0.3518]], "relaxed_in": "r²SCAN", "starting_structure": "a measured one from the Crystallography Open Database"}, "ground_state": {"method": "r²SCAN", "program": "our DFT code", "energy_above_hull_meV_per_atom": 32}, "notes_on_the_results": {"notes": ["By their coarse meshes of k-points, the list's energies can be several meV off.", "The polarisation is averaged over about 0.1 eV, and is negative since it favours the minority spin.", "The magnetic order is undecided, since the lowest states are too close to rank with confidence. One of them has opposed spins and no net moment, and the values are for another.", "This is the lowest state found from 53 collinear starts. The list's distances and energies, per magnetic atom, are from rougher runs with fewer k-points, on the structure relaxed from parallel spins. With the two compared states relaxed and with the full k-points, the best other state lies 3.4 meV per magnetic atom higher. The list leaves out further states, from +74 up. The atoms that count as magnetic here are 8/11 of the Co.", "In its magnetic order, a distortion strains the crystal by up to 0.3% and shifts atoms by up to 0.03 Å, which is averaged out in the structure that is given.", "The search for the ground state has two passes, and its times and messages cover both. That descent is used where it ends clearly lower. The competing phases had no such descent, so a magnetic one may have a lower state too, which would raise the crystal against it. Other runs, those with parallel spins too, may have ended in higher fillings of the orbitals with no warning, so the differences between the magnetic orders can be off either way.", "The filling of the orbitals can lower the symmetry, and so split sites and k-points that would be equivalent. The space group, polarity and names of k-points here are those of the structure with any slight distortion averaged out. To within 0.01 Å, the relaxed atoms themselves have the space group Cmmm."]}}